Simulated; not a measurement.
{"formula": "NbV2Al4", "space_group": "I4/mmm", "property": "electric field gradients and quadrupole couplings", "method": {"name": "r²SCAN", "program": "dft", "known_error": "In our tests on 74 crystals, none a known magnet or with a U, 83 quadrupole couplings lay typically 10% from the measured ones, but small ones can be far off, and in four salts with nearly degenerate d orbitals Fe's Mössbauer splittings were mostly 1.6 to 3 times too large."}, "notes": ["The gradients are for atoms at rest. Vzz is the tensor's principal value of largest size. A coupling is the size of eQVzz/h, for the isotope's tabulated quadrupole moment Q (Stone, IAEA, INDC(NDS)-0833, 2021).", "The gradients are those of the magnetic state, whose order, uneven filling of the orbitals or slight distortion can give a site a gradient or an asymmetry that the structure's symmetry forbids. Where it makes a site's atoms differ, the largest is given. An NQR line leaves out the hyperfine field of that order, which would split it.", "The remaining notes are on the crystal's structure and ground state.", "r²SCAN can give a metal moments that are too large, or that the real one lacks, and can choose the wrong order."], "caution": "Some of these results are doubtful; see the notes after them.", "structure": {"cell": {"a": 6.477, "c": 5.116}, "sites": [["Nb", "2a", 0, 0, 0], ["V", "4d", 0, 0.5, 0.25], ["Al", "8h", 0.3009, 0.3009, 0]], "relaxed_in": "r²SCAN", "starting_structure": "a calculated one from the Alexandria database"}, "values": {"sites": {"Nb": {"Vzz_1e21_V_per_m2": 3.79, "asymmetry": 0.0, "isotope": "93Nb", "quadrupole_coupling_size_MHz": 29.3, "highest_NQR_line_MHz": 4.88}, "V": {"Vzz_1e21_V_per_m2": -5.07, "asymmetry": 0.0, "isotope": "51V", "quadrupole_coupling_size_MHz": 6.38, "highest_NQR_line_MHz": 1.37}, "Al": {"Vzz_1e21_V_per_m2": -2.14, "asymmetry": 0.09, "Vzz_axis": "at right angles to c", "isotope": "27Al", "quadrupole_coupling_size_MHz": 7.57, "highest_NQR_line_MHz": 2.27}}}, "ground_state": {"method": "r²SCAN", "program": "dft", "energy_above_hull_meV_per_atom": 34, "magnetic_order": "antiferromagnetic"}, "notes_on_the_results": {"notes": ["Among the atoms of Al, Vzz lies along 2 different directions.", "By Löwdin's projections, Al's p orbital along the axis of Vzz holds 0.87 electrons, and the two across it 0.77 each on average. These counts move charge from anions to cations, so they compare only between sites with like neighbours, and to about 0.03 electron. In our tests an imbalance of under 0.2 electron followed the gradient poorly.", "At Nb and V, a coarser mesh of k-points may change the gradient by up to a quarter, or by 0.04 × 10²¹ V/m² where it is small."]}, "run_times": {"this_property": ["r²SCAN single point with electric field gradients, 2 runs (14 atoms, spin-polarised): 21 s (432 k-points) and 24 s (882 k-points) on 16 vCPUs (AMD EPYC).", "r²SCAN single point (14 atoms, 432 k-points, spin-polarised): 25 s on 16 vCPUs (AMD EPYC).", "Together these used 19 vCPU-minutes."]}}